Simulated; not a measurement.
{"formula": "AuIn2", "space_group": "Fm-3m", "property": "the elastic constants, and the bulk, shear and Young's moduli", "method": {"name": "small strains, starting from the crystal as relaxed in PBE+D3", "program": "our DFT code", "run_in": "PBE+D3", "as_run": ["Our DFT code strained the relaxed crystal, in PBE+D3."], "in_general": "The cell is strained slightly along each independent direction, its atoms are relaxed, and the elastic constants are read from the stresses, in the ground state's own method and magnetic order. The moduli are Hill's means for a dense polycrystal at 0 K. They say how a perfect crystal gives at first, and nothing of when it yields or breaks. Our DFT code, VASP or ABINIT gives the forces and stresses, and our own scripts fit the constants to them. Outside our DFT code they also relax the atoms, and they correct VASP's stress for its cutoff."}, "notes": ["Our DFT code strained the relaxed crystal, in PBE+D3."], "values": {"bulk_modulus_in_GPa": 62, "shear_modulus_in_GPa": 20, "Young's_modulus_in_GPa": 54}, "structure": {"cell": {"a": 6.585}, "sites": [["Au", "4a", 0, 0, 0], ["In", "8c", 0.25, 0.25, 0.25]], "relaxed_in": "PBE+D3", "starting_structure": "a measured one from the Crystallography Open Database"}, "notes_on_the_results": {"notes": ["Elastic constants in GPa (atoms relaxed under strains of about 2%): C₁₁ = 86.0, C₁₂ = 50.7, C₄₄ = 21.4.", "A polycrystal, by Hill's mean: bulk modulus 62.5 GPa, shear modulus 19.8 GPa, Young's modulus 53.8 GPa, Poisson's ratio 0.36."]}, "run_times": {"this_calculation": ["Our DFT code, PBE+D3 relaxation in a fixed cell for the elastic constants, 2 runs (3 atoms, 16×16×16 k-mesh): 8 s (3 steps) and 11 s (4 steps) on 16 vCPUs (AMD EPYC)."]}}